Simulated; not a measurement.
{"formula": "La2Pt4ZnGe3", "space_group": "P-4m2", "property": "relaxed structure and formation energy", "method": {"name": "r²SCAN", "program": "our DFT code", "known_error": "On alloys and other crystals with few anions or none in our tests, it missed measured formation enthalpies by 0.05 eV per atom and volumes by 1.5% on average. Its competing phases and elements may have used any of our builds. Put on one zero, their energies agreed within 0.13 meV per atom in nine of ten, but about one magnetic run in fifty ended in another state."}, "notes": ["A learned potential took the relaxation's first steps, and DFT finished it. No distortion of lower symmetry was looked for, except any that an order of spins or orbitals brings, so the crystal may be unstable against one.", "The values with spin–orbit coupling rest on a further run, with no atom moved. All the others leave it out. In our tests on six compounds, our DFT code and VASP differed by 0.01 eV per atom on average in the coupling's effect on the formation energy.", "The hull is built from a list of measured and predicted phases of these elements, in the same method. Most of those were relaxed by a learned potential and then loosely by DFT, which in a few left the potential's cell as it was.", "In our tests the cohesive energies of 22 transition metals missed by 0.4 eV per atom on average, and a compound carries its elements' errors in proportion.", "The states at the Fermi level are averaged over about 0.1 eV.", "A label such as Pt1 counts that element's sites, in the structure's order.", "The formation energy is relative to double hcp La, fcc Pt, hcp Zn and diamond Ge.", "Our list of phases has no other structure of this formula, so none was compared."], "structure": {"cell": {"a": 4.372, "c": 10.139}, "sites": [["La", "2g", 0, 0.5, 0.254], ["Pt", "1a", 0, 0, 0], ["Pt", "1b", 0.5, 0.5, 0], ["Pt", "2g", 0, 0.5, 0.6271], ["Zn", "1c", 0.5, 0.5, 0.5], ["Ge", "1d", 0, 0, 0.5], ["Ge", "2g", 0, 0.5, 0.871]], "relaxed_in": "r²SCAN", "before_relaxation": {"source": "a calculated one from the Alexandria database", "space_group": "P-4m2", "cell": {"a": 4.409, "c": 10.169}, "sites": [["La", "2g", 0, 0.5, 0.2535], ["Pt", "1a", 0, 0, 0], ["Pt", "1b", 0.5, 0.5, 0], ["Pt", "2g", 0, 0.5, 0.6286], ["Zn", "1c", 0.5, 0.5, 0.5], ["Ge", "1d", 0, 0, 0.5], ["Ge", "2g", 0, 0.5, 0.8721]]}}, "values": {"formation_energy_eV_per_atom": -1.016, "energy_above_hull_meV_per_atom": 0, "cohesive_energy_eV_per_atom": 5.39, "band_gap_eV": 0.0, "states_at_fermi_level_per_eV_per_atom": 0.49, "unenhanced_sommerfeld_coefficient_mJ_per_K2_per_mol_of_atoms": 1.15, "density_g_per_cm3": 11.49, "volume_Å3_per_atom": 19.38, "magnetic_order": "none", "formation_energy_with_spin_orbit_eV_per_atom": -0.997, "band_gap_with_spin_orbit_eV": 0.0, "states_at_fermi_level_with_spin_orbit_per_eV_per_atom": 0.49, "dimensions_of_bonding": 3, "is_polar": false, "nearest_neighbours_Å": {"Pt–Ge": 2.47, "Pt–Zn": 2.54, "La–Zn": 3.32}, "neighbours": {"La": "2 Zn at 3.32 Å, 6 Ge (2 at 3.32 and 4 at 3.34 Å) and 8 Pt (4 at 3.32 and 4 at 3.38 Å) [1 more Ge at 3.88 Å]", "Pt1 and Pt2": "4 Ge at 2.55 Å, 4 Pt at 3.09 Å and 4 La at 3.38 Å", "Pt3": "3 Ge (1 at 2.47 and 2 at 2.54 Å), 2 Zn at 2.54 Å and 4 La at 3.32 Å", "Zn": "4 Pt at 2.54 Å, 4 Ge at 3.09 Å and 4 La at 3.32 Å", "Ge1": "4 Pt at 2.54 Å, 4 Zn at 3.09 Å and 4 La at 3.32 Å", "Ge2": "5 Pt (1 at 2.47 and 4 at 2.55 Å) and 4 La at 3.34 Å [1 more La at 3.88 Å]"}, "lowest_mixture_of_other_formulas": [{"formula": "LaPt2Ge2", "space_group": "P2_1/c", "share_of_atoms": 0.688, "formation_energy_eV_per_atom": -1.045, "structure_is_from": "the Materials Project"}, {"formula": "LaPt3Zn2", "space_group": "P6/mmm", "share_of_atoms": 0.15, "formation_energy_eV_per_atom": -0.927, "structure_is_by_analogy": true}, {"formula": "LaPt2Zn4", "space_group": "P4_2/mnm", "share_of_atoms": 0.087, "formation_energy_eV_per_atom": -0.74, "structure_is_from": "Alexandria"}, {"formula": "LaPtGe", "space_group": "I4_1md", "share_of_atoms": 0.075, "formation_energy_eV_per_atom": -1.206, "structure_is_from": "the Materials Project"}], "energy_above_that_mixture_meV_per_atom": -4}, "notes_on_the_results": {"notes": ["The relaxed crystal is itself among the listed phases, one from Alexandria.", "No lower state came from starting with parallel or opposed spins."]}, "run_times": {"relaxation_and_ground_state": ["The learned potential PET-MAD, first guess at the structure, which DFT may not use (10 atoms): 11 s on 4 vCPUs (AMD EPYC).", "Our DFT code, r²SCAN single point, 9 runs (10 atoms): from 11 s (196 k-points, light settings) to 30 s (486 k-points) on 4 vCPUs (AMD EPYC), summing to 3.0 min.", "Our DFT code, r²SCAN single point, 3 runs (20 atoms, spin-polarised, light settings): from 18 s (98 k-points) to 40 s (128 k-points) on 16 vCPUs (AMD EPYC), summing to 81 s.", "Our DFT code, r²SCAN relaxation (10 atoms, 196 k-points, 5 steps): 33 s on 4 vCPUs (AMD EPYC).", "Our DFT code, r²SCAN single point with band energies (10 atoms, 256 k-points, bands at 126 k-points): 15 s on 16 vCPUs (AMD EPYC).", "Our DFT code, r²SCAN single point with density of states (10 atoms, 147 k-points, 1,176-point k-mesh for the density of states): 13 s on 16 vCPUs (AMD EPYC).", "Our DFT code, r²SCAN+SOC single point with density of states (10 atoms, 147 k-points, 1,176-point k-mesh for the density of states): 37 s on 16 vCPUs (AMD EPYC).", "Together these used 54 vCPU-minutes."]}}